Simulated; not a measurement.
{"formula": "Mg15V", "space_group": "P-6m2", "property": "orbital make-up of the electronic states", "method": {"name": "r²SCAN, with Löwdin's projections of the states", "program": "our DFT code", "known_error": "In our tests on 61 crystals, our DFT code and VASP agreed within 0.05 eV on a centre and 1 point on a share nine times in ten, but another choice of orbitals often changes a share by 10 to 60% of itself, and typically moves a centre by 0.1 eV, or by 0.3 for an early metal's d and 0.7 for a metal's p."}, "notes": ["Our DFT code projects the states on free atoms' orbitals, made orthogonal by Löwdin's method, and our own script averages over energy, so counts and shares are approximate.", "A shell's centre is the mean energy of the middle 80% of its filled states, over all its element's atoms, and its marks are the means around their 10% and 90% points. Its count includes its share of the bonds, so a formally empty shell has one too.", "Energies are from the Fermi level, and states are counted down to −17 eV. A shell may have gaps between its marks, so its centre is a mean and needn't be a level. Weight in a distant band can pull a mark far out, and the centre too.", "Densities of states are of both spins, and are converged to about 5%, except beside narrow peaks and in dips. Those at the Fermi level are averaged over about 0.1 eV, so beside a steep edge they take in its tail.", "The remaining notes are on the crystal's structure and ground state.", "r²SCAN can give a metal moments that are too large, or that the real one lacks, and can choose the wrong order."], "caution": "Some of these results are doubtful; see the notes after them.", "structure": {"cell": {"a": 6.329, "c": 10.149}, "sites": [["Mg", "1a", 0, 0, 0], ["Mg", "2h", "1/3", "2/3", 0.2485], ["Mg", "3j", 0.5008, 0.4992, 0], ["Mg", "3k", 0.4998, 0.5002, 0.5], ["Mg", "6n", 0.8361, 0.1639, 0.2554], ["V", "1b", 0, 0, 0.5]], "relaxed_in": "r²SCAN", "starting_structure": "a calculated one from the Alexandria database"}, "values": {"filled_shells": {"V 3d": {"electrons_per_atom": 4.2, "centre_eV": -1.05, "lower_mark_eV": -2.2, "upper_mark_eV": -0.4}}, "states_at_the_fermi_level_per_eV_per_atom": 0.33, "mean_states_per_eV_per_atom_in_ranges_from_the_fermi_level": {"−1.5 to 0 eV": 0.5, "−0.3 to 0 eV": 0.36, "0 to 0.3 eV": 0.36, "0 to 1.5 eV": 0.44}, "shares_at_the_fermi_level_percent": {"V 3d": 13, "the rest": 87}, "states_at_the_fermi_level_per_eV_per_atom_of_its_element": {"V 3d": 0.69}}, "ground_state": {"method": "r²SCAN", "program": "our DFT code", "energy_above_hull_meV_per_atom": 42, "magnetic_order": "antiferromagnetic"}, "notes_on_the_results": {"notes": ["Within 1.5 eV of the Fermi level the density of states, per eV and atom and averaged over about 0.1 eV, is highest (0.58) at −1.20 eV. Within 1.5 eV of the Fermi level it is lowest (0.33) at the Fermi level.", "The rest of the states lies in shells that aren't named, such as most elements' outer s, or in no orbital, as between the atoms. At the Fermi level it is so large that the named shells are a poor description. Most metals' empty p shells aren't projected on, so their neighbours' counts and shares take in part of that weight.", "The remaining notes are on the crystal's structure and ground state.", "A non-collinear magnetic order, of which none was calculated, is likely to be lower.", "In its magnetic order, a distortion shifts atoms by up to 0.01 Å, which is averaged out in the structure that is given."]}, "run_times": {"this_property": ["Our DFT code, r²SCAN single point with density of states (32 atoms, 6×6×6 k-mesh, 11×11×11 k-mesh for the density of states, spin-polarised): 11 min on 16 vCPUs (AMD EPYC)."]}}